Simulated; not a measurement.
{"formula": "Ba3Zr2S7", "space_group": "P4_2/mnm", "property": "the gap and the moments in a hybrid functional", "method": {"name": "a hybrid functional, starting from the crystal as relaxed in r²SCAN+rVV10", "program": "dft", "settings": {"hybrid": "r2SCANh"}, "run_in": "r²SCANh", "as_run": ["The DFT code calculated the crystal as relaxed in r²SCAN+rVV10, with no atom moved, in r²SCANh, which has 10% exact exchange at every range, with the rest of exchange and correlation from r²SCAN."], "in_general": "Bands and any moments are made self-consistent in the hybrid from the ground state's magnetic order, with atoms held and without spin–orbit coupling. The less a crystal screens, the more exact exchange it needs. In our tests against 125 nonmagnetic solids' measured gaps, HSE06 was mostly nearer where PBE0 gave under 5 eV, which averaged 0.5 too wide. PBE0 was nearer above. Beyond 6.5 eV both fell short. The DFT code gives the levels and the moments, and our own scripts find the band edges among them."}, "notes": ["The DFT code calculated the crystal as relaxed in r²SCAN+rVV10, with no atom moved, in r²SCANh, which has 10% exact exchange at every range, with the rest of exchange and correlation from r²SCAN."], "structure": {"cell": {"a": 7.094, "c": 25.373}, "sites": [["Ba", "4f", 0.2455, 0.2455, 0], ["Ba", "8j", 0.2624, 0.2624, 0.1813], ["Zr", "8j", 0.2506, 0.2506, 0.4002], ["S", "4e", 0, 0, 0.1111], ["S", "4e", 0, 0, 0.4176], ["S", "4g", 0.2087, 0.7913, 0], ["S", "8h", 0, 0.5, 0.0956], ["S", "8j", 0.2174, 0.2174, 0.3019]], "relaxed_in": "r²SCAN+rVV10", "starting_structure": "a measured one from the Crystallography Open Database"}, "values": {"band_gap_by_r²SCANh_in_eV": 1.64}, "notes_on_the_results": {"notes": ["Band gap (r²SCANh): 1.64 eV, indirect, from M to Γ. The least direct gap is 1.71 eV, at Γ. r²SCAN+rVV10's own gap is 1.09 eV, and its least direct gap is 1.17 eV."]}, "run_times": {"this_calculation": ["r²SCANh single point with band energies (48 atoms, 9 k-points, bands at 6 k-points): 55 s on 32 vCPUs (AMD EPYC)."]}}